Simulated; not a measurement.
{"formula": "C13H13F3O2", "space_group": "P-1", "property": "orbital make-up of the electronic states", "method": {"name": "r²SCAN+rVV10, with Löwdin's projections of the states", "program": "our DFT code", "known_error": "In our tests on 61 crystals, our DFT code and VASP agreed within 0.05 eV on a centre and 1 point on a share nine times in ten, but another choice of orbitals often changes a share by 10 to 60% of itself, and typically moves a centre by 0.1 eV, or by 0.3 for an early metal's d and 0.7 for a metal's p."}, "notes": ["Our DFT code projects the states on free atoms' orbitals, made orthogonal by Löwdin's method, and our own script averages over energy, so counts and shares are approximate.", "A shell's centre is the mean energy of the middle 80% of its filled states, over all its element's atoms, and its marks are the means around their 10% and 90% points. Its count includes its share of the bonds, so a formally empty shell has one too.", "What a shell has below the lowest energy that is counted, as in the 2s bands of N, O and F, is left out, so its count can be short.", "Energies are from the valence-band top, and states are counted down to −12 eV. A shell may have gaps between its marks, so its centre is a mean and needn't be a level. Weight in a distant band can pull a mark far out, and the centre too.", "The shares of the highest filled and the lowest empty state are means over any states that are degenerate with them. Those within 0.3 eV can differ, since a flatter band nearby can outweigh that state.", "The rest of the states lies in shells that aren't named, such as most elements' outer s, or in no orbital, as between the atoms.", "The remaining notes are on the crystal's structure and ground state.", "In a crystal of molecules, the gap in r²SCAN+rVV10 was typically 35 to 45% narrower than by G₀W₀ in our tests."], "structure": {"cell": {"a": 5.453, "b": 10.706, "c": 10.734, "alpha": 62.63, "beta": 89, "gamma": 82.02}, "sites": [["C", "2i", 0.0009, 0.196, 0.3288], ["C", "2i", 0.0439, 0.6582, 0.7174], ["C", "2i", 0.111, 0.3359, 0.9087], ["C", "2i", 0.1714, 0.8709, 0.703], ["C", "2i", 0.1768, 0.1833, 0.94], ["C", "2i", 0.262, 0.5769, 0.795], ["C", "2i", 0.262, 0.1565, 0.8189], ["C", "2i", 0.3238, 0.4204, 0.8371], ["C", "2i", 0.3887, 0.791, 0.7811], ["C", "2i", 0.3983, 0.3984, 0.7095], ["C", "2i", 0.4331, 0.6452, 0.8262], ["C", "2i", 0.444, 0.7763, 0.3771], ["C", "2i", 0.4761, 0.2408, 0.7526], ["H", "2i", 0.0544, 0.6212, 0.163], ["H", "2i", 0.0918, 0.3917, 0.3096], ["H", "2i", 0.0635, 0.3411, 1.0056], ["H", "2i", 0.1346, 0.9845, 0.6675], ["H", "2i", 0.1055, 0.1932, 0.7421], ["H", "2i", 0.1709, 0.1346, 0.3895], ["H", "2i", 0.2435, 0.4414, 0.6309], ["H", "2i", 0.2724, 0.9125, 0.1131], ["H", "2i", 0.3192, 0.0427, 0.8559], ["H", "2i", 0.3955, 0.4168, 0.1145], ["H", "2i", 0.4843, 0.3771, 0.9119], ["H", "2i", 0.5252, 0.8416, 0.8064], ["H", "2i", 0.4475, 0.5439, 0.3392], ["O", "2i", 0.1684, 0.0862, 0.0582], ["O", "2i", 0.3181, 0.8084, 0.1512], ["F", "2i", 0.2492, 0.7081, 0.4332], ["F", "2i", 0.3723, 0.277, 0.5217], ["F", "2i", 0.3751, 0.9131, 0.3461]], "relaxed_in": "r²SCAN+rVV10", "starting_structure": "a measured one from the Crystallography Open Database"}, "values": {"filled_shells": {"C 2p": {"electrons_per_atom": 2.7, "centre_eV": -4.59, "lower_mark_eV": -9.0, "upper_mark_eV": -0.8}, "H 1s": {"electrons_per_atom": 0.7, "centre_eV": -5.02, "lower_mark_eV": -9.1, "upper_mark_eV": -2.3}, "O 2p": {"electrons_per_atom": 4.7, "centre_eV": -3.67, "lower_mark_eV": -8.0, "upper_mark_eV": -0.7}, "F 2p": {"electrons_per_atom": 5.1, "centre_eV": -5.91, "lower_mark_eV": -9.4, "upper_mark_eV": -4.2}}, "shares_within_0.3_eV_of_the_valence_band_top_percent": {"C 2p": 91, "O 2p": 7, "H 1s": 1, "the rest": 1}, "shares_within_0.3_eV_of_the_conduction_band_bottom_percent": {"C 2p": 59, "O 2p": 26, "H 1s": 9, "the rest": 6}, "shares_of_the_highest_filled_state_percent": {"C 2p": 85, "O 2p": 13, "H 1s": 1, "the rest": 1}, "shares_of_the_lowest_empty_state_percent": {"C 2p": 60, "O 2p": 25, "H 1s": 7, "the rest": 6}}, "ground_state": {"method": "r²SCAN+rVV10", "program": "our DFT code", "energy_above_hull_meV_per_atom": 194, "magnetic_order": "none"}, "notes_on_the_results": {"notes": ["The remaining notes are on the crystal's structure and ground state.", "Its volume ends 10% smaller than in the measured structure from which it began. The calculation leaves out thermal and zero-point expansion."]}, "run_times": {"this_property": ["Our DFT code, r²SCAN+rVV10 single point with density of states (62 atoms, 45 k-points, 396-point k-mesh for the density of states): 1.9 min on 16 vCPUs (AMD EPYC)."]}}